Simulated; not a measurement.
{"material": "amorphous Hf₇₄Si₂₆ oxynitride with 43% N", "nominal_atomic_percent": {"Hf": 27.97, "N": 26.75, "O": 35.46, "Si": 9.83}, "how_its_cells_were_made": "The learned potential PET-MAD-S 1.6 cooled 6 melts of about 100 atoms (starting temperature 4200 to 4500 K) at 93 to 99 K/ps, with its pressure corrected to DFT's, to 45% of their starting temperature, and then to 300 K in a few ps. VASP, in r²SCAN+rVV10 without spin, then relaxed each glass's atoms and volume at 0 K. Springs kept the hot anions from pairing. So fast a quench leaves more disorder than a real glass has, and the composition may really crystallise or unmix.", "cell": "Number 5 of 6. One cell's values scatter about the glass's.", "atoms_in_the_cell": {"Hf": 29, "N": 28, "O": 36, "Si": 10}, "structure": {"method": "A learned potential's quench, last relaxed in r²SCAN+rVV10 by our DFT code.", "cubic_cell_side_angstrom": 10.779, "positions_angstrom": {"Hf": [[6.03, 3.88, 8.2], [7.43, 4.71, 2.48], [4.64, 0.64, 3.3], [7.72, 7.68, 3.77], [4.96, 3.0, 0.4], [9.28, 8.54, 10.35], [10.45, 0.22, 0.97], [10.5, 9.33, 4.12], [9.8, 2.78, 3.04], [2.15, 5.82, 3.54], [0.96, 4.14, 0.14], [6.51, 9.74, 5.69], [9.0, 7.47, 7.23], [3.72, 6.17, 9.19], [2.3, 2.67, 2.97], [1.38, 7.87, 6.72], [0.35, 0.15, 8.22], [2.89, 2.89, 8.24], [5.28, 6.68, 5.93], [5.05, 8.04, 2.49], [2.72, 0.07, 5.77], [8.11, 4.71, 5.57], [6.33, 9.01, 8.71], [6.84, 6.13, 10.51], [8.52, 3.08, 10.78], [2.36, 1.42, 0.19], [2.03, 8.57, 1.59], [10.19, 6.39, 1.97], [7.37, 10.73, 1.24]], "N": [[5.0, 2.18, 9.27], [4.45, 10.12, 9.18], [3.19, 6.82, 7.22], [6.36, 0.29, 7.53], [0.31, 7.7, 0.48], [9.97, 3.25, 5.49], [5.66, 7.97, 4.37], [1.96, 9.71, 7.86], [2.8, 3.36, 10.36], [10.2, 3.83, 9.6], [0.99, 3.93, 3.87], [4.06, 4.53, 7.76], [8.91, 1.5, 1.39], [10.77, 7.64, 8.51], [10.14, 10.38, 9.85], [7.7, 4.71, 9.25], [7.1, 2.71, 6.46], [0.92, 2.12, 1.4], [2.71, 1.11, 4.06], [7.87, 3.15, 3.84], [3.78, 5.32, 5.04], [5.1, 2.66, 4.26], [9.36, 5.35, 7.09], [9.46, 4.25, 1.64], [2.67, 7.91, 9.96], [6.79, 3.82, 0.83], [1.26, 5.93, 5.58], [1.8, 3.79, 6.75]], "O": [[8.61, 6.74, 0.7], [1.64, 5.69, 9.68], [5.9, 1.24, 1.52], [7.33, 9.78, 10.29], [4.53, 10.34, 5.11], [5.47, 8.38, 6.96], [10.27, 8.28, 5.9], [3.67, 1.8, 1.63], [9.53, 8.02, 3.0], [5.4, 7.34, 9.64], [1.21, 5.35, 1.68], [6.68, 0.68, 4.42], [8.26, 9.37, 4.63], [6.66, 9.26, 2.35], [6.42, 5.2, 6.75], [7.87, 9.15, 7.25], [2.12, 10.2, 10.72], [10.04, 0.78, 4.29], [9.12, 9.61, 1.34], [1.65, 9.23, 5.16], [7.88, 2.03, 9.01], [3.31, 7.05, 2.22], [9.18, 0.93, 6.96], [1.47, 1.51, 9.06], [0.8, 1.03, 6.34], [5.14, 4.88, 10.09], [1.03, 7.48, 3.15], [7.69, 6.89, 5.67], [3.82, 9.67, 2.24], [3.71, 1.23, 7.26], [0.79, 9.98, 2.41], [8.77, 5.79, 3.7], [6.35, 6.53, 1.84], [7.91, 7.49, 9.12], [6.12, 5.14, 4.1], [3.71, 4.3, 2.72]], "Si": [[10.16, 1.58, 5.72], [2.88, 9.48, 9.32], [2.82, 5.22, 6.52], [6.69, 2.28, 4.76], [0.66, 4.25, 5.56], [1.06, 7.25, 9.8], [9.23, 4.68, 8.57], [4.9, 0.74, 8.34], [4.71, 4.27, 4.07], [7.66, 1.44, 7.53]]}}, "density": {"method": "The volume that VASP's r²SCAN+rVV10 gave after the learned potential's quench.", "known_error": "It was 4% from the measured density (root mean square) in 45 oxide glasses and dense films.", "g_per_cm3": 8.52}, "thermal_conductivity": {"method": "Calculated by the harmonic theory of Allen and Feldman, in r²SCAN+rVV10 without spin, by our plane-wave PAW DFT code. That relaxed the cell's atoms again at its volume, to 0.003 eV/Å, and found its force constants by perturbation theory, at 500 eV and Γ. They were interpolated to 4×4×4 wavevectors, with the long-ranged forces of the Born charges. A mode's diffusivity sums its couplings to the others by the heat flux, and we gave that sum's delta function a Gaussian's standard deviation of 1.2 meV, which is four spacings of the lower half of the modes. The modes have Bose–Einstein statistics, and the structure is frozen at every temperature. Anharmonicity, the long free paths of sound waves, any electrons' heat and a film's interfaces are left out.", "known_error": "It usually reads low, and it failed its check on films. For about 55 bulk oxide glasses at room temperature, it gave a median 0.8 of the measured value, and 0.65 to 1.1 for eight in ten. About a quarter of those were measured as diffusivities, which we multiplied by our own heat capacities. For 19 oxide and nitride films the median was 0.8 too, but that range was 0.5 to 1.6, and it predicted the changes between one laboratory's films no better than assuming none. In–Zn and In–Ga–Zn oxides read 0.45 to 0.75, and no oxide of Hf or Zr could be checked. Other temperatures are nearly unchecked, and the cold values can be much lower still, as Si₃N₄'s was at 100 K.", "at_300_k_w_per_m_k": 0.788, "along_x_y_and_z_at_300_k_w_per_m_k": [0.84, 0.779, 0.746], "by_temperature_w_per_m_k": {"100 K": 0.37, "150 K": 0.516, "200 K": 0.633, "250 K": 0.722, "300 K": 0.788, "400 K": 0.874, "500 K": 0.924, "600 K": 0.954}}, "dielectric_response": {"method": "Perturbation theory in r²SCAN+rVV10 by our DFT code, on a shifted 2×2×2 mesh, with the ions' part from the harmonic modes at Γ. One soft mode can dominate that part in a cell.", "known_error": "These weren't themselves checked against measurements. In 356 oxide cells both constants were a median 2% above those of a method in VASP, whose static constant erred by about 25% against measured oxides. That one was 1.6 to 1.8 times too high for five of nine films with much La or Zr, and only 0.4 to 0.6 of the four highest measured constants, those of Nb₂O₅, SrTa₂O₆, LaLuO₃ and a bismuth borate.", "electronic_dielectric_constant": 5.19, "static_dielectric_constant": 20.3, "mean_born_charges_e": {"Hf": 4.86, "N": -2.94, "O": -2.54, "Si": 3.31}}, "run_times": ["r²SCAN+rVV10 relaxation, perturbation theory with a field and Allen–Feldman sums in our DFT code (103 atoms): 961 s on 16 vCPUs (AMD EPYC)."]}